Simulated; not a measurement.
{"formula": "AgHg2GaTe4", "space_group": "I-42m", "property": "orbital make-up of the electronic states", "method": {"name": "r²SCAN+rVV10, with Löwdin's projections of the states", "program": "our DFT code", "known_error": "In our tests on 61 crystals, our DFT code and VASP agreed within 0.05 eV on a centre and 1 point on a share nine times in ten, but another choice of orbitals often changes a share by 10 to 60% of itself, and typically moves a centre by 0.1 eV, or by 0.3 for an early metal's d and 0.7 for a metal's p."}, "notes": ["Our DFT code projects the states on free atoms' orbitals, made orthogonal by Löwdin's method, and our own script averages over energy, so counts and shares are approximate.", "A shell's centre is the mean energy of the middle 80% of its filled states, over all its element's atoms, and its marks are the means around their 10% and 90% points. Its count includes its share of the bonds, so a formally empty shell has one too.", "Energies are from the valence-band top, and states are counted down to −12 eV, or −17 for Hg 5d, Ga 4s, Ga 4p, Te 5s and Te 5p. A shell may have gaps between its marks, so its centre is a mean and needn't be a level. Weight in a distant band can pull a mark far out, and the centre too.", "The shares of the highest filled and the lowest empty state are means over any states that are degenerate with them. Those within 0.3 eV can differ, since a flatter band nearby can outweigh that state.", "These states are calculated without spin–orbit coupling, which would split Hg 5d and Te 5p, and could mix or swap the make-up of the band edges.", "The remaining notes are on the crystal's structure and ground state.", "r²SCAN+rVV10 puts Cu's and Ag's filled d levels too high, so such a compound's gap is typically 0.6 to 1.1 eV too narrow, and can close.", "With spin–orbit coupling a gap in r²SCAN+rVV10 is usually too narrow, so it needn't be nearer the real one than the gap without."], "caution": "Some of these results are doubtful; see the notes after them.", "values": {"filled_shells": {"Ag 4d": {"electrons_per_atom": 9.9, "centre_eV": -3.87, "lower_mark_eV": -4.5, "upper_mark_eV": -2.2}, "Hg 5d": {"electrons_per_atom": 10.0, "centre_eV": -7.07, "lower_mark_eV": -7.3, "upper_mark_eV": -6.3}, "Ga 4s": {"electrons_per_atom": 1.1, "centre_eV": -7.4, "lower_mark_eV": -12.1, "upper_mark_eV": -4.2}, "Ga 4p": {"electrons_per_atom": 1.9, "centre_eV": null, "lower_mark_eV": null, "upper_mark_eV": -1.9}, "Te 5s": {"electrons_per_atom": 1.8, "centre_eV": -11.34, "lower_mark_eV": -12.1, "upper_mark_eV": -7.0}, "Te 5p": {"electrons_per_atom": 4.6, "centre_eV": -2.61, "lower_mark_eV": -5.9, "upper_mark_eV": -0.7}}, "shares_within_0.3_eV_of_the_valence_band_top_percent": {"Te 5p": 83, "Ag 4d": 8, "Hg 5d": 4, "Ga 4p": 1, "the rest": 3}, "shares_within_0.3_eV_of_the_conduction_band_bottom_percent": {"Te 5p": 22, "Te 5s": 22, "Ga 4s": 11, "Ag 4d": 1, "Hg 5d": 1, "the rest": 43}, "shares_of_the_highest_filled_state_percent": {"Te 5p": 83, "Ag 4d": 9, "Hg 5d": 4, "Ga 4p": 1, "the rest": 3}, "shares_of_the_lowest_empty_state_percent": {"Te 5s": 26, "Ga 4s": 13, "Te 5p": 10, "the rest": 50}}, "structure": {"cell": {"a": 6.421, "c": 12.569}, "sites": [["Ag", "2a", 0, 0, 0], ["Hg", "4d", 0, 0.5, 0.25], ["Ga", "2b", 0, 0, 0.5], ["Te", "8i", 0.2406, 0.2406, 0.383]], "relaxed_in": "r²SCAN+rVV10", "starting_structure": "a calculated one, made by putting other elements into a structure from the Materials Project or the Crystallography Open Database and relaxing it with the learned potential PET-OMat"}, "ground_state": {"method": "r²SCAN+rVV10", "program": "our DFT code", "energy_above_hull_meV_per_atom": 3, "magnetic_order": "none"}, "notes_on_the_results": {"notes": ["Part of Ga 4p lies far down, among the s bands, which pull its lower mark down to −11.5 eV, and can pull its centre too, which comes out at −5.17 eV, so neither is given as a value.", "At the conduction-band bottom the band is so light that few k-points lie near it, so the shares within 0.3 eV of it may be off by 10 points.", "The rest of the states lies in shells that aren't named, such as most elements' outer s, or in no orbital, as between the atoms. At the conduction-band bottom it is so large that the named shells are a poor description. Most metals' empty p shells aren't projected on, so their neighbours' counts and shares take in part of that weight."]}, "run_times": {"this_property": ["Our DFT code, r²SCAN+rVV10 single point with density of states (8 atoms, 5×5×5 k-mesh, 10×10×10 k-mesh for the density of states): 24 s on 16 vCPUs (AMD EPYC)."]}}